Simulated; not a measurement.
{"formula": "SrFeCoSi2", "space_group": "I-4m2", "property": "magnetocrystalline anisotropy and orbital moments", "method": {"name": "r²SCAN with spin–orbit coupling, in the projected form, by second variation, summed by tetrahedra", "program": "dft", "known_error": "On 20 ferromagnetic metals in our tests, given their measured structures and orders, it had the measured easy direction for 16 and the anisotropy constant within a factor of two for 10, but another order can reverse its sign. r²SCAN has no unique form for spins that can tilt. On 60 random magnets with small cells, in the DFT code but with smearing, older PAW data and coarser k-meshes, the spin–orbit part in its multicollinear form, which we trust less, differed from the projected form's by a median of 21%, and had the other sign for 6. In the projected form, second variation came within 10% of self-consistent runs for 56 of the 58 of those that had both."}, "notes": ["In the calculated order, spins are opposed in all of the Co–Fe pairs at 2.84 Å and in none of the Co–Co pairs at 4.01 Å. The real crystal's pattern can be another.", "The anisotropy is for 0 K, and includes the dipolar energy. We haven't tested the orbital moments against measurements.", "The remaining notes are on the crystal's structure and ground state.", "r²SCAN puts the magnetic metals Cr, Fe and Co too low in energy beside many of their compounds, so one that has been made can seem unstable, most of all where that element is among its competing phases.", "r²SCAN can give a metal moments that are too large, or that the real one lacks, and can choose the wrong order."], "caution": "The crystal's structure or ground state is in some doubt; see the notes after the results.", "structure": {"cell": {"a": 4.01, "c": 10.572}, "sites": [["Sr", "2a", 0, 0, 0], ["Fe", "2c", 0, 0.5, 0.25], ["Co", "2d", 0, 0.5, 0.75], ["Si", "4e", 0, 0, 0.3491]], "relaxed_in": "r²SCAN", "starting_structure": "a calculated one from the Alexandria database"}, "values": {"anisotropy_constant_MJ_per_m3": -0.063, "anisotropy_energy_meV_per_magnetic_atom": -0.017, "easy_plane_at_right_angles_to": "c", "direction_is_clear_of_the_k_point_error": true, "spin_magnetisation_T": 0.08, "orbital_moments_μB": {"spins along c": {"Fe": 0.031, "Co": 0.04}, "spins along a": {"Fe": 0.066, "Co": 0.035}}}, "ground_state": {"method": "r²SCAN", "program": "dft", "energy_above_hull_meV_per_atom": 108, "magnetic_order": "ferrimagnetic", "kind_of_order_is_decided_in_this_method": false}, "notes_on_the_results": {"notes": ["Spin–orbit coupling is added to the collinear state by second variation. In r²SCAN the spin moments within atomic spheres are Fe 1.45, Co −0.80 μB. The magnetic atoms are taken to be those of Fe and Co.", "The spins lie in the plane at right angles to c. Along c they cost 0.0168 meV per magnetic atom more, so K = −0.063 MJ/m³, to within about 0.011 from the k-points and how they are summed.", "In meV per magnetic atom, the energy along a less that along c is made of −0.0221 from spin–orbit coupling in second variation with smearing, +0.0012 from removing the smearing and +0.0041 from the dipolar fields between the atoms (without a sample's shape). Half the change in each element's spin–orbit energy is Sr +0.0050, Fe −0.0580, Co +0.0282, Si +0.0026. That splits what two elements cause together equally between them, and would add up to the first part if second order were exact.", "Orbital moments are means over a site's atoms, projected on orthogonalised (Löwdin) atomic orbitals, in second variation, and positive where parallel to the atom's spin.", "The anisotropy field 2|K|/M would be 1.90 T, but no field, magnetic hardness or energy product is given as a value where μ₀M is under 0.2 T.", "The dipolar part is summed over the spin density of the run without spin–orbit coupling. It leaves out each atom's field on itself, taking an atom to be all the points that lie nearest to it. With touching spheres as the atoms, it would be +0.0030 meV per magnetic atom, in place of +0.0041.", "In its projected form, r²SCAN sees the spin density only along the direction that is being tested, so a tilt of the spins away from that direction has no exchange field.", "The finest k-mesh has 4,096 points. The directions' energies are summed on it by tetrahedra, which have no smearing but converge more slowly with the k-mesh. The density, the spin and orbital moments and the elements' shares have a Gaussian smearing of 0.1 eV. The PAW data and the cutoff, of 561 eV, are the defaults of the DFT code.", "The remaining notes are on the crystal's structure and ground state.", "The magnetic order is undecided, since the lowest states are too close to rank with confidence."]}, "run_times": {"this_property": ["r²SCAN single point (5 atoms, 512 k-points, spin-polarised): 24 s on 4 vCPUs (Intel Xeon).", "NumPy and SciPy, dipolar sum over the spin density: 3 s on 4 vCPUs (Intel Xeon).", "r²SCAN single point with force-theorem magnetic anisotropy, continued from the converged state, 2 runs (5 atoms, 512 k-points, spin-polarised): 39 s and 2.1 min (4,096-point k-mesh for the non-self-consistent bands) on 4 vCPUs (Intel Xeon).", "Together these used 13 vCPU-minutes."]}}